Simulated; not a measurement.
{"formula": "LaTiSb3", "space_group": "Pbcm", "property": "electric field gradients and quadrupole couplings", "method": {"name": "r²SCAN+rVV10", "program": "dft", "known_error": "In our tests on 74 crystals, 83 quadrupole couplings of various elements lay typically 10% from the measured ones, and within 25% four times in five, though small ones can be far off."}, "notes": ["The gradients are for atoms at rest. Vzz is the tensor's principal value of largest size. A coupling is the size of eQVzz/h, for the isotope's tabulated quadrupole moment Q (Stone, IAEA, INDC(NDS)-0833, 2021). A site's number counts its element's sites in the structure's order.", "Spin–orbit coupling is left out, which can move the gradients at and beside Sb. In our tests it moved some heavy elements' by next to nothing, and Bi's in Bi₂Se₃ by over half."], "caution": "Some of these results are doubtful; see the notes after them.", "values": {"sites": {"La": {"Vzz_1e21_V_per_m2": -3.88, "asymmetry": 0.62, "isotope": "139La", "quadrupole_coupling_size_MHz": 19.3, "highest_NQR_line_MHz": 3.98}, "Ti": {"Vzz_1e21_V_per_m2": -3.29, "asymmetry": 0.14, "isotope": "49Ti", "quadrupole_coupling_size_MHz": 19.6, "highest_NQR_line_MHz": 4.2}, "Sb1": {"Vzz_1e21_V_per_m2": -40.4, "asymmetry": 0.03, "Vzz_axis": "along a", "isotope": "121Sb", "quadrupole_coupling_size_MHz": 531, "highest_NQR_line_MHz": 159}, "Sb2": {"Vzz_1e21_V_per_m2": 17.4, "asymmetry": 0.2, "Vzz_axis": "at 89° to its shortest bond (to Ti)", "isotope": "121Sb", "quadrupole_coupling_size_MHz": 229, "highest_NQR_line_MHz": 68.1}, "Sb3": {"Vzz_1e21_V_per_m2": 13.4, "asymmetry": 0.75, "Vzz_axis": "at 59° to its shortest bond (to Ti)", "isotope": "121Sb", "quadrupole_coupling_size_MHz": 176, "highest_NQR_line_MHz": 48.5}}}, "structure": {"cell": {"a": 13.593, "b": 6.316, "c": 6.19}, "sites": [["La", "4d", 0.1872, 0.0074, 0.25], ["Ti", "4c", 0.5853, 0.25, 0], ["Sb", "4c", 0.9981, 0.25, 0], ["Sb", "4d", 0.2801, 0.5111, 0.25], ["Sb", "4d", 0.4287, 0.1083, 0.25]], "relaxed_in": "r²SCAN+rVV10", "starting_structure": "a calculated one from the Alexandria database"}, "ground_state": {"method": "r²SCAN+rVV10", "program": "dft", "energy_above_hull_meV_per_atom": 6, "magnetic_order": "none"}, "notes_on_the_results": {"notes": ["By Löwdin's projections, Sb1's p orbital along the axis of Vzz holds 1.39 electrons, and the two across it 1.00 each on average; Sb2's p orbital along the axis of Vzz holds 1.14 electrons, and the two across it 1.30 each on average; Sb3's p orbital along the axis of Vzz holds 1.11 electrons, and the two across it 1.24 each on average. These counts move charge from anions to cations, so they compare only between sites with like neighbours, and to about 0.03 electron. In our tests such counts followed large changes of a gradient, but not always those of about 10%.", "At La and Ti, a coarser mesh of k-points may change the gradient by up to a quarter, or by 0.04 × 10²¹ V/m² where it is small."]}, "run_times": {"this_property": ["r²SCAN+rVV10 single point with electric field gradients, 2 runs (20 atoms): 26 s (180 k-points) and 31 s (360 k-points) on 16 vCPUs (AMD EPYC).", "r²SCAN+rVV10 single point (20 atoms, 168 k-points): 38 s on 16 vCPUs (AMD EPYC).", "Together these used 25 vCPU-minutes."]}}